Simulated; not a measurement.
{"formula": "TmOsB4", "space_group": "Pbam", "property": "orbital make-up of the electronic states", "method": {"name": "r²SCAN, with Löwdin's projections of the states", "program": "our DFT code", "known_error": "In our tests on 61 crystals, our DFT code and VASP agreed within 0.05 eV on a centre and 1 point on a share nine times in ten, but another choice of orbitals often changes a share by 10 to 60% of itself, and typically moves a centre by 0.1 eV, or by 0.3 for an early metal's d and 0.7 for a metal's p."}, "notes": ["Our DFT code projects the states on free atoms' orbitals, made orthogonal by Löwdin's method, and our own script averages over energy, so counts and shares are approximate.", "A shell's centre is the mean energy of the middle 80% of its filled states, over all its element's atoms, and its marks are the means around their 10% and 90% points. Its count includes its share of the bonds, so a formally empty shell has one too.", "Energies are from the Fermi level, and states are counted down to −12 eV, or −17 for Tm 5d and B 2p. A shell may have gaps between its marks, so its centre is a mean and needn't be a level. Weight in a distant band can pull a mark far out, and the centre too.", "Densities of states are of both spins, and are converged to about 5%, except beside narrow peaks and in dips. Those at the Fermi level are averaged over about 0.1 eV, so beside a steep edge they take in its tail.", "The rest of the states lies in shells that aren't named, such as most elements' outer s, or in no orbital, as between the atoms. Most metals' empty p shells aren't projected on, so their neighbours' counts and shares take in part of that weight.", "The d shell of Tm is wide enough to take in part of the neighbours' states, so its weight in the filled states and at the Fermi level can be too high.", "These states are calculated without spin–orbit coupling, which would split Os 5d.", "The remaining notes are on the crystal's structure and ground state.", "Tm is calculated as trivalent, with its 4f electrons held in the core, so their moment and levels are left out. Its PAW file is pslibrary's, regenerated with an added f projector that was set by agreement with VASP.", "The ground state's values with spin–orbit coupling are our DFT code's without it, plus the changes that VASP finds in r²SCAN, since our DFT code can't add it with our PAW files that hold 4f electrons in the core."], "values": {"filled_shells": {"Tm 5d": {"electrons_per_atom": 2.1, "centre_eV": -4.73, "lower_mark_eV": -10.5, "upper_mark_eV": -1.5}, "Os 5d": {"electrons_per_atom": 6.7, "centre_eV": -3.83, "lower_mark_eV": -7.7, "upper_mark_eV": -1.0}, "B 2p": {"electrons_per_atom": 2.5, "centre_eV": -5.35, "lower_mark_eV": -10.3, "upper_mark_eV": -2.1}}, "states_at_the_fermi_level_per_eV_per_atom": 0.13, "mean_states_per_eV_per_atom_in_ranges_from_the_fermi_level": {"−1.5 to 0 eV": 0.2, "−0.3 to 0 eV": 0.11, "0 to 0.3 eV": 0.19, "0 to 1.5 eV": 0.21}, "shares_at_the_fermi_level_percent": {"Os 5d": 44, "B 2p": 36, "Tm 5d": 17, "the rest": 4}, "states_at_the_fermi_level_per_eV_per_atom_of_its_element": {"Tm 5d": 0.13, "Os 5d": 0.35, "B 2p": 0.072}}, "structure": {"cell": {"a": 5.911, "b": 11.434, "c": 3.539}, "sites": [["Tm", "4g", 0.1286, 0.1501, 0], ["Os", "4g", 0.142, 0.4061, 0], ["B", "4h", 0.0242, 0.692, 0.5], ["B", "4h", 0.1129, 0.5472, 0.5], ["B", "4h", 0.1357, 0.9703, 0.5], ["B", "4h", 0.2091, 0.814, 0.5]], "relaxed_in": "r²SCAN", "starting_structure": "a calculated one from the Materials Project"}, "ground_state": {"method": "r²SCAN", "program": "our DFT code", "energy_above_hull_meV_per_atom": 0, "magnetic_order_without_4f_moments": "none"}, "notes_on_the_results": {"notes": ["Within 1.5 eV of the Fermi level the density of states, per eV and atom and averaged over about 0.1 eV, is highest (0.35) at −0.90 eV. It stays above half of that from −1.23 to −0.48 eV. Within 1.5 eV of the Fermi level it is lowest (0.10) at −0.20 eV."]}, "run_times": {"this_property": ["Our DFT code, r²SCAN single point with density of states (24 atoms, 180 k-points, 1,254-point k-mesh for the density of states): 38 s on 16 vCPUs (AMD EPYC)."]}}